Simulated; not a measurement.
{"formula": "C8H8BF2LiN2O4", "space_group": "P2_1/m", "property": "band gap", "method": {"name": "HSE06, without phonons or spin–orbit coupling, but for the values that name the coupling", "program": "dft"}, "notes": ["Coordinates of k are in the reciprocal axes of the conventional cell."], "caution": "The crystal's structure or ground state is in some doubt; see the notes after the results.", "structure": {"cell": {"a": 6.195, "b": 15.369, "c": 6.029, "beta": 115.08}, "sites": [["Li", "2e", 0.1846, 0.25, 0.4285], ["B", "2e", 0.6415, 0.25, 0.9575], ["C", "4f", 0.0764, 0.6089, 0.3712], ["C", "4f", 0.1105, 0.5275, 0.03], ["C", "4f", 0.2271, 0.5539, 0.3006], ["C", "4f", 0.4305, 0.2002, 0.1634], ["O", "4f", 0.3341, 0.1568, 0.2631], ["O", "4f", 0.4493, 0.6729, 0.956], ["N", "4f", 0.0425, 0.1524, 0.571], ["H", "4f", 0.0667, 0.5854, 0.9148], ["H", "4f", 0.2443, 0.0092, 0.9956], ["H", "4f", 0.2696, 0.4957, 0.4158], ["H", "4f", 0.393, 0.5895, 0.3446], ["F", "2e", 0.5485, 0.25, 0.7046], ["F", "2e", 0.8874, 0.25, 0.0605]], "relaxed_in": "r²SCAN+rVV10", "starting_structure": "a measured one from the Crystallography Open Database"}, "values": {"band_gap_eV": 5.59, "gap_type": "indirect", "valence_top_at": "Γ", "conduction_bottom_at": "zone-boundary point k = (0.5, 0, −0.5)", "least_direct_gap_eV": 5.63, "least_direct_gap_at": "Γ", "band_gap_with_spin_orbit_eV": 5.59}, "ground_state": {"method": "r²SCAN+rVV10", "program": "dft", "energy_above_hull_meV_per_atom": 226, "band_gap_eV": 4.21, "magnetic_order": "none"}, "notes_on_the_results": {"notes": ["Spin–orbit coupling doesn't change the gap in r²SCAN on this structure, and so is taken not to change HSE06's.", "The remaining notes are on the crystal's structure and ground state.", "Its volume ends 6% smaller than in the measured structure from which it began."], "on_the_method": {"known_error": "In our tests on crystals other than halides to which it gave 4 to 6 eV, HSE06 missed 14 measured band gaps by 0.4 eV on average, nearly always too narrow, and 28 edges of absorption by as much, either way."}}, "run_times": {"this_property": ["HSE06 single point with band energies (52 atoms, 12 k-points, bands at 6 k-points): 36 s on 16 vCPUs (AMD EPYC).", "r²SCAN single point, 2 runs (52 atoms): 9 s (20 k-points) and 18 s (72 k-points) on 16 vCPUs (AMD EPYC).", "r²SCAN single point with band energies, 2 runs (52 atoms, 20 k-points): 12 s (bands at 26 k-points) and 22 s (bands at 60 k-points) on 16 vCPUs (AMD EPYC).", "r²SCAN+SOC single point with band energies (52 atoms, 20 k-points, with a search for the band edges over many further k-points): 32 s on 16 vCPUs (AMD EPYC).", "Together these used 34 vCPU-minutes.", "Of these, the runs added for a study of the band edges with spin–orbit coupling (methods run: r²SCAN, r²SCAN+SOC) used 25 vCPU-minutes.", "A calculation may also rest on runs that weren't added for it."]}}